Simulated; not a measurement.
{"formula": "Ba2MgTe3", "space_group": "Pnma", "property": "Bader charges", "method": {"name": "r²SCAN+rVV10, with Bader's analysis of the density", "program": "our DFT code", "known_error": "In our tests on over 100 crystals, our DFT code's and VASP's mean charges of an element differed by 0.01 e in the median, and by about 0.3 e at most, in perchlorates, where our DFT code's match a calculation with all the electrons."}, "notes": ["Sites are numbered by element in the order of the structure's list, and are given only where an element's atoms differ by 0.05 e or more.", "A Bader charge is not an oxidation state: in a salt it's usually smaller, and in an alloy it also counts how the atoms share the space.", "Our own script averages the atoms' charges, and gives any maximum of the density on a bond between two like atoms of a non-metal or metalloid to those atoms.", "The values leave out spin–orbit coupling.", "The remaining notes are on the crystal's structure and ground state.", "The gap in r²SCAN+rVV10 is typically 20 to 30% too narrow, by our tests.", "With spin–orbit coupling a gap in r²SCAN+rVV10 is usually too narrow, so it needn't be nearer the real one than the gap without."], "caution": "The crystal's structure or ground state is in some doubt; see the notes after the results.", "structure": {"cell": {"a": 9.81, "b": 4.764, "c": 19.089}, "sites": [["Ba", "4c", 0.0759, 0.25, 0.2131], ["Ba", "4c", 0.2419, 0.25, 0.9588], ["Mg", "4c", 0.1282, 0.25, 0.6343], ["Te", "4c", 0.0085, 0.25, 0.4021], ["Te", "4c", 0.189, 0.25, 0.7762], ["Te", "4c", 0.3822, 0.25, 0.5721]], "relaxed_in": "r²SCAN+rVV10", "starting_structure": "a calculated one from the Alexandria database"}, "values": {"mean_charges_e": {"Ba": 1.42, "Mg": 1.6, "Te": -1.48}, "charges_of_unlike_sites_e": {"Te1": -1.53, "Te2": -1.46, "Te3": -1.45}, "mean_basin_volumes_Å3": {"Ba": 29.5, "Mg": 7.3, "Te": 52.3}}, "ground_state": {"method": "r²SCAN+rVV10", "program": "our DFT code", "energy_above_hull_meV_per_atom": 0, "magnetic_order": "none"}, "notes_on_the_results": {"notes": ["The remaining notes are on the crystal's structure and ground state.", "The ground state's band edges weren't searched for again with spin–orbit coupling, so its gap with that may be too wide."]}, "run_times": {"this_property": ["Our DFT code, r²SCAN+rVV10 single point with Bader charges (24 atoms, 40 k-points): 32 s on 16 vCPUs (AMD EPYC)."]}}